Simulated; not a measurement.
{"formula": "K4BiH", "space_group": "Cmcm", "property": "band gap", "method": {"name": "HSE06, without phonons or spin–orbit coupling, but for the values that name the coupling", "program": "dft", "known_error": "In our tests on 56 compounds of Tl, Pb or Bi, HSE06 without spin–orbit coupling missed the measured gap by 0.5 eV on average, and was usually too wide."}, "notes": ["The change that spin–orbit coupling makes to the gap is from HSE06 made self-consistent with it.", "In our tests on 16 gaps under 4 eV, HSE06 with the coupling was 0.2 eV narrower than measured on average, and it can be 1 eV narrower in an ionic crystal.", "Coordinates of k are in the reciprocal axes of the conventional cell."], "structure": {"cell": {"a": 5.888, "b": 18.529, "c": 7.576}, "sites": [["K", "4a", 0, 0, 0], ["K", "4c", 0, 0.425, 0.25], ["K", "8f", 0, 0.1919, 0.0053], ["Bi", "4c", 0, 0.6268, 0.25], ["H", "4c", 0, 0.9039, 0.25]], "relaxed_in": "r²SCAN+rVV10", "starting_structure": "a calculated one from the Alexandria database"}, "values": {"band_gap_eV": 1.4, "gap_type": "indirect", "valence_top_at": "zone-boundary point k = (0, 1, 0)", "conduction_bottom_at": "Γ", "least_direct_gap_eV": 1.45, "least_direct_gap_at": "Γ", "band_gap_with_spin_orbit_eV": 1.09, "gap_type_with_spin_orbit": "direct, or nearly so", "least_direct_gap_with_spin_orbit_eV": 1.09}, "ground_state": {"method": "r²SCAN+rVV10", "program": "dft", "energy_above_hull_meV_per_atom": 17, "band_gap_eV": 1.24, "band_gap_with_spin_orbit_eV": 1.01, "magnetic_order": "none"}, "run_times": {"this_property": ["HSE06 single point with band energies (12 atoms, 48 k-points, bands at 5 k-points): 21 s on 32 vCPUs (Intel Xeon).", "HSE06 single point with band energies (12 atoms, 15 k-points, bands at 2 k-points): 8 s on 16 vCPUs (AMD EPYC).", "HSE06+SOC single point with band energies (12 atoms, 15 k-points, bands at 2 k-points): 73 s on 16 vCPUs (Intel Xeon).", "Together these used 33 vCPU-minutes."]}}